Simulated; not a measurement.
{"fragment": "Ru(cymene)", "formula": "RuC10H14", "abbreviations": {"cymene": "p-cymene, C10H14"}, "face": "Ru(0001)", "about": "Part of a network of reactions for the thermal atomic layer deposition of Ru on itself. The slab was cut from the crystal at rev-vdW-DF2's lattice (a = 2.711, c = 4.276 Å), and is 6.4 Å thick, with its lowest 50% of atoms held. In rev-vdW-DF2's tests of this slab with Cl, CO and an adatom, a finer k-mesh than the energies' moved an energy of adsorption by up to 0.01 eV (0.5%), a wider cell (where the site was the same) by 0.01 eV (0.6%), and more held layers by 0.07 eV (3.3%), where the percentages are of those energies' mean size.", "method": "Plane-wave PAW DFT. rev-vdW-DF2 made the structures and vibrations, from starts that learned potentials proposed, and r²SCAN+rVV10, optB88-vdW and RPBE are single points on those structures. optB88-vdW is close kin to rev-vdW-DF2, so their agreement shows little, and RPBE has no dispersion, so it binds large fragments too weakly. A star marks what is adsorbed. Each fragment is alone in its cell on a clean face, where a film that grows is crowded and rough. Energies are electronic, with no zero-point energy unless they say so. The slab is Ru100, with its lowest 50 atoms held, in a cell of 1.59 nm² by 25 Å, with a dipole correction. Its k-mesh is 2×2 shifted for structures and 3×3 shifted for energies, which are extrapolated from a Gaussian smearing of 0.2 eV. Each energy had a search for lower electronic states. rev-vdW-DF2's also tested for a magnet, and the other methods have spin only where it found one. Free molecules and solids were relaxed in rev-vdW-DF2 too, in cells and meshes of their own, and each method has one cutoff for them and the slab. Atoms count as bonded within 1.22 times the sum of their covalent radii plus 0.1 Å, and hollows of different stacking aren't told apart. Wavenumbers are with the slab held still, so by the reduced mass the stretch of a bond to one of its atoms is too low, by up to about half where that atom is much the lighter.", "search": "The learned potential PET-MAD relaxed 64 starts, which were made by docking it at random sites. It then tried 32 changes to the lowest. Another learned potential relaxed 96 more starts. DFT relaxed 4 of the proposed structures.", "known_errors": ["Against 9 binding energies of H, O and small molecules on Ru, Rh and Ir, derived from measurements, the mean absolute error was 0.33 eV (29% of the mean size) in rev-vdW-DF2, 0.49 (43%) in r²SCAN+rVV10, 0.33 (29%) in optB88-vdW and 0.29 (25%) in RPBE. In rev-vdW-DF2, all of them were too strong. RPBE's error is mostly that of NH₃ and two alkanes, which it binds too weakly or not at all. In rev-vdW-DF2, 7 differences between them of over 0.2 eV (0.61 on average) were 25% off, and 100% had the right sign. So rev-vdW-DF2 missed our pass mark (0.2 eV and 25%, with differences under 50% off and 85% right in sign). Trends between faces are barely tested. No measured case had a halogen, a precursor or a large ligand, or was on Mo or a compound.", "In all 26 whole reactions that were checked against tabulated enthalpies (of metal halides, carbonyls and RuO₄), all four methods put the way from the gaseous precursor to the film too far uphill, by a mean 1.6 to 1.9 eV a molecule (47% to 57% of the mean size). Their spread doesn't show this error, and how it's shared among the steps is unknown.", "A random 75 early fragments were searched again, about three times as hard and from another seed. In rev-vdW-DF2 that found a state over 0.1 eV lower (3% of a mean formation energy) in 6 of them, by at most 0.8 eV. The larger ones among them had had about 50 to 65 starts on PET-MAD, where later ones have 112."], "formation_energy_eV": {"reaction": "Ru(solid) + 10 CH4(g) → Ru(cymene)* + 13 H2(g)", "rev-vdW-DF2": 7.5, "r²SCAN+rVV10": 8.39, "optB88-vdW": 7.35, "RPBE": 10.37, "range": "3.02 eV, 36% of their mean size (1.04 eV without RPBE)", "signs": "agree"}, "in_rev-vdW-DF2": {"bonded": "Ru to 3 Ru", "bonds_to_the_slab_Å": {"Ru1–Ru(s)": [2.47, 2.47, 2.53]}, "own_bonds_Å": {"Ru1–C6": 2.33, "C2–C6": 1.5, "Ru1–C7": 2.29, "C6–C7": 1.42, "Ru1–C9": 2.27, "C7–C9": 1.42, "Ru1–C11": 2.33, "C9–C11": 1.43, "C11–C12": 1.52, "C12–C14": 1.54, "C12–C18": 1.52, "Ru1–C22": 2.28, "C11–C22": 1.42, "Ru1–C24": 2.28, "C6–C24": 1.42, "C22–C24": 1.42}, "bader_charge_e": 0.25, "bader_charges_e": {"Ru1": 0.23, "C2": 0.03, "C6": -0.04, "C7": -0.08, "C9": -0.09, "C11": -0.05, "C12": 0.07, "C14": 0.03, "C18": 0.01, "C22": -0.09, "C24": -0.09}, "work_function_eV": {"clean": 5.29, "with_it": 4.24}, "d_band_centre_of_the_bonded_atoms_when_clean_eV": -1.46, "largest_move_of_a_slab_atom_Å": 0.16, "wavenumbers_cm-1": "34 40 48 58 72 89 103 145 156 164 190 214 244 270 284 306 331 350 385 400 430 481 535 608 643 674 789 815 844 872 900 908 912 943 970 990 1012 1041 1073 1104 1119 1147 1182 1199 1264 1268 1299 1340 1352 1356 1363 1367 1420 1425 1429 1432 1446 1451 1463 1469 1509 2815 2888 2932 2940 2964 2993 3004 3008 3017 3019 3085 3091 3095 3118", "structure_Å": "Ru1 0.00 0.00 1.86; C2 2.09 -2.06 3.77; H3 1.83 -2.98 3.23; H4 2.28 -2.32 4.82; H5 3.01 -1.66 3.34; C6 0.97 -1.05 3.70; C7 -0.38 -1.46 3.59; H8 -0.62 -2.52 3.48; C9 -1.43 -0.50 3.55; H10 -2.46 -0.85 3.41; C11 -1.18 0.89 3.67; C12 -2.34 1.87 3.68; H13 -2.96 1.64 2.79; C14 -3.21 1.63 4.92; H15 -3.58 0.60 4.97; H16 -4.08 2.30 4.90; H17 -2.64 1.84 5.84; C18 -1.92 3.33 3.59; H19 -1.36 3.65 4.49; H20 -2.81 3.97 3.50; H21 -1.29 3.53 2.70; C22 0.19 1.30 3.72; H23 0.44 2.36 3.73; C24 1.24 0.35 3.74; H25 2.28 0.69 3.76; Ru(s) 1.41 -0.88 0.04; Ru(s) -0.08 1.67 0.04; Ru(s) -1.54 -0.86 0.04"}, "run_times": ["a search for a fragment's poses with the learned potential PET-MAD (125 atoms): 453 s on 16 vCPUs (AMD EPYC).", "relaxations with a learned potential, and not DFT (125 atoms): 21 s on one shared H100.", "rev-vdW-DF2 relaxation of a slab, 5 runs (100 to 125 atoms): 82 to 645 s each on 16 vCPUs (AMD EPYC).", "rev-vdW-DF2 single point on a slab, with a search for lower electronic states, 3 runs (100 to 125 atoms): 47 to 779 s each on 16 vCPUs (AMD EPYC).", "r²SCAN+rVV10 single point on a slab, with a search for lower electronic states, 2 runs (100 to 125 atoms): 266 to 309 s each on 16 vCPUs (AMD EPYC).", "optB88-vdW single point on a slab, with a search for lower electronic states, 2 runs (100 to 125 atoms): 78 to 107 s each on 16 vCPUs (AMD EPYC).", "RPBE single point on a slab, with a search for lower electronic states, 2 runs (100 to 125 atoms): 54 to 77 s each on 16 vCPUs (AMD EPYC).", "rev-vdW-DF2 force constants of an adsorbate by finite differences in the DFT code, 5 runs (125 atoms): 848 to 1,051 s each on 16 vCPUs (AMD EPYC)."]}